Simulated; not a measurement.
{"formula": "Ca2Cu3InGa4", "space_group": "P-4m2", "property": "plasma frequency and Fermi velocity", "method": {"name": "r²SCAN", "program": "The DFT code and BoltzTraP2 26.3.1", "known_error": "In our tests on 28 metals, its plasma frequencies missed the measured ones by 13% in the median and were mostly too high, most of all in the magnets Fe and FeSn, at 1.7 and 2.6 times the measured."}, "notes": ["BoltzTraP2 interpolated the bands from 702 irreducible k-points. The sums over the Fermi surface are at 300 K, without spin–orbit coupling. The plasma frequency is Drude's, unscreened. All electrons are taken to have one mean free path λ, which isn't calculated. Correlations that make electrons heavier are left out."], "structure": {"cell": {"a": 4.174, "c": 10.689}, "sites": [["Ca", "2g", 0, 0.5, 0.2621], ["Cu", "1a", 0, 0, 0], ["Cu", "2g", 0, 0.5, 0.6235], ["In", "1b", 0.5, 0.5, 0], ["Ga", "1c", 0.5, 0.5, 0.5], ["Ga", "1d", 0, 0, 0.5], ["Ga", "2g", 0, 0.5, 0.8463]], "relaxed_in": "r²SCAN", "starting_structure": "a calculated one from the Alexandria database"}, "values": {"plasma_frequency_eV": 5.87, "rms_fermi_velocity_1e5_m_per_s": 8.09, "resistivity_times_mean_free_path_1e-16_ohm_m2": 11.8, "lowest_plasma_frequency_eV": 5.1, "highest_plasma_frequency_eV": 6.22, "resistivity_times_mean_free_path_along_best_axis_1e-16_ohm_m2": 10.2, "resistivity_times_mean_free_path_along_worst_axis_1e-16_ohm_m2": 17.1}, "ground_state": {"method": "r²SCAN", "program": "dft", "energy_above_hull_meV_per_atom": 48, "magnetic_order": "none"}, "notes_on_the_results": {"notes": ["The plasma frequency is 6.22 eV in the ab plane and 5.10 along c, with a root mean square of 5.87. On their own k-mesh, these sums have 0.38 states per eV and atom at the Fermi level.", "The resistivity times λ is 10.2 × 10⁻¹⁶ Ω m² in the ab plane and 17.1 along c, with a harmonic mean of 11.8."]}, "run_times": {"this_property": ["r²SCAN single point with band energies (10 atoms, 256 k-points, bands at 50 k-points): 27 s on 4 vCPUs (AMD EPYC).", "r²SCAN single point with band energies, 6 runs (10 atoms, 256 k-points): from 13 s (bands at 126 k-points) to 33 s (bands at 702 k-points) on 16 vCPUs (AMD EPYC), summing to 2.5 min.", "BoltzTraP2, band interpolation and Boltzmann transport, 4 runs (10 atoms, 7 bands): from 11 s (50 irreducible k-points) to 16 s (702 irreducible k-points) on 4 vCPUs (AMD EPYC), summing to 52 s.", "Together these used 45 vCPU-minutes."]}}